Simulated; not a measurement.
{"material": "amorphous CaMgSi₂O₆", "defect": "Ti in place of Mg", "method": "These results are calculated by density functional theory, in the hybrid HSE06 unless a key names another functional. The film is modelled by 6 periodic cells, with no surface, which were chosen from 8 for a low energy, a wide gap and few dangling bonds. First the learned potential PET-MAD-S 1.6 quenched them from the melt at about 70 K/ps, with springs to keep hot anions from pairing. r²SCAN then aged each by keeping whichever of over 100 local disturbances lowered it, and r²SCAN+rVV10 relaxed it to zero stress. Plain r²SCAN then relaxed its atoms once more. Each site is a random Mg atom of a cell. The film only relaxes about the defect, and isn't melted or annealed with it, so an impurity that was there during growth may be bonded otherwise. Our plane-wave PAW DFT code relaxed each charge at fixed volume and spin, first in r²SCAN (500 eV) from distorted starts and from the neighbouring charges' structures, and then in HSE06 (450 eV) from the best of those, at the k-point (¼, ¼, ¼), with Γ too for the band edges. Spin–orbit coupling and zero-point motion are left out. Charged cells have Kumagai and Oba's correction, and vertical levels that of Gake et al., both in our own code, with the film's dielectric constants from perturbation theory in r²SCAN, at Γ in one to three of its cells.", "known_error": "In our tests, mostly on vacancies, H and main-group guests in oxides and nitrides, a site's thermodynamic level in HSE06 moved by 0.05 eV in VASP at the same structures (root mean square), by 0.2 in a cell four times as large, and by 0.2 with 60% more starts, which moved a mean of six sites by 0.1. Most hardly moved, and a few by 1 eV or more. Those starts moved HSE06's vertical levels by 0.4 eV, and formation energies in both HSE06 and r²SCAN by 0.2, apart from two sites in Si₃N₄. Where we compared them, HSE06's gaps of such cells lay from about 1.5 eV under measured ones (SiO₂ and AlN) to about 1 over (Nb₂O₅), so whether a level near an edge is in a real film's gap isn't settled.", "check_against_measurements": "In HSE06, eleven vertical levels in amorphous oxides were 0.9 eV from measured absorption, photoemission and detrapping energies (root mean square), which misses our bar of 0.6, though an absorption also has the attraction that these leave out. The error in a change was 1.2 eV, against 2.1 for predicting none. HSE06's thermodynamic levels in two silicate glasses failed against redox potentials in melts: under 80% of pairs were in order, and changes were worse than predicting none. A melt compensates each charge and these cells don't, and the errors follow the defect's charge, by about 1 eV for each unit.", "warnings": ["Some of these results are doubtful; see the notes after them."], "definitions": "A level is the Fermi level at which two relaxed charges are equal in energy, whatever barrier lies between them. A vertical level keeps the atoms of its first charge, and has no attraction between electron and hole. Each method's edges are its own highest filled and lowest empty levels of the same cell with nothing added. They can be tail states, and they and the film's own traps can lie on the miscoordinated atoms that a fast quench leaves. U is the level at which a charge gains an electron less that at which it loses one. It is given only at sites where every carrier is on or beside the defect, and the spin on the Ti changes in both steps with no bond between anions made or broken, so its mean needn't be the difference of the mean levels. A carrier counts as spread if under about half of it lies in a sphere of 15 atoms' volume. So small a cell can't hold a shallow, hydrogen-like state. A state with no unpaired electron is spin-restricted. Each method has its own state of each charge, which is the lowest that it found, except that one with a spread carrier has to be 0.7 eV lower to count, and one with a carrier trapped elsewhere 0.5 eV. Charges that weren't tried can be lower, as the film itself can trap further carriers. A bond is any contact within 0.45 Å of the covalent radii's sum that no third atom bridges at over 80°. Formation energies have the Fermi level at the method's own valence edge, and exchange atoms with ω-Ti and hcp Mg. They leave out what the glass itself gained, where undoing the defect shows a gain. If the Ti held all the change, its formal valence would be the charge plus 2. An atom's spin or share is that in its Voronoi cell.", "charges_tried": ["+2", "+1", "0", "−1"], "site": "1 of 6", "place_angstrom": [8.48, 2.64, 9.01], "bonds_of_the_Mg_that_was_there_in_r2scan": "O at 1.93, O at 2.01, O at 2.01, O at 2.08 Å", "the_host_cells_atoms_by_number_of_bonds_in_r2scan": {"Ca": {"5": 2, "6": 2, "7": 7}, "Mg": {"4": 4, "5": 6, "6": 1}, "O": {"2": 12, "3": 29, "4": 25}, "Si": {"4": 22}}, "structure_before_relaxing_made_from_the_r2scan_host": {"lattice_angstrom": [[11.088, 0.131, -0.085], [0.129, 11.319, 0.274], [-0.087, 0.275, 10.987]], "positions_angstrom": {"Ca1": [3.55, 4.2, 11.16], "Ca2": [10.19, 10.29, 3.05], "Ca3": [2.14, 5.8, 8.34], "Ca4": [7.09, 5.32, 0.61], "Ca5": [0.68, 6.58, 4.44], "Ca6": [4.04, 1.63, 4.41], "Ca7": [9.24, 4.04, 3.02], "Ca8": [6.58, 8.19, 8.03], "Ca9": [10.82, 4.39, 10.49], "Ca10": [1.36, 10.61, 5.41], "Ca11": [7.5, 6.01, 5.47], "Mg12": [8.61, 1.08, 4.94], "Mg13": [4.07, 0.89, 1.49], "Mg14": [10.12, 3.58, 6.65], "Mg15": [3.7, 0.8, 9.6], "Mg16": [6.88, 9.47, 4.71], "Mg17": [11.05, 7.93, 9.61], "Mg18": [2.26, 3.89, 5.56], "Mg19": [6.15, 11.35, 7.42], "Mg20": [6.15, 5.21, 8.29], "Mg21": [1.92, 6.35, 1.18], "O22": [0.32, 11.08, 10.92], "O23": [3.83, 9.48, 2.57], "O24": [5.33, 11.05, 9.26], "O25": [1.75, 3.79, 9.63], "O26": [8.08, 8.18, 5.86], "O27": [3.97, 3.16, 6.05], "O28": [4.72, 2.18, 10.77], "O29": [9.33, 4.92, 0.88], "O30": [1.63, 8.06, 8.79], "O31": [3.1, 2.04, 8.21], "O32": [5.7, 2.11, 7.76], "O33": [2.51, 10.45, 9.53], "O34": [9.66, 5.51, 6.28], "O35": [1.1, 3.61, 7.14], "O36": [9.23, 9.92, 1.18], "O37": [8.42, 2.19, 6.98], "O38": [10.67, 8.75, 4.89], "O39": [7.65, 10.29, 8.02], "O40": [9.48, 9.14, 9.67], "O41": [3.15, 6.47, 10.66], "O42": [10.15, 6.35, 2.86], "O43": [8.6, 10.43, 4.93], "O44": [5.76, 6.5, 9.9], "O45": [8.64, 7.35, 0.69], "O46": [5.45, 10.48, 0.9], "O47": [3.92, 8.08, 5.19], "O48": [6.99, 3.34, -1.19], "O49": [7.94, 6.31, 8.17], "O50": [4.31, 4.37, 8.48], "O51": [5.55, 0.91, 2.76], "O52": [7.14, 9.53, 10.52], "O53": [0.37, 2.52, 2.69], "O54": [3.06, 2.49, 2.3], "O55": [1.67, 1.81, 4.94], "O56": [3.06, 9.57, 7.16], "O57": [4.23, 8.41, 9.22], "O58": [9.55, 4.16, 8.48], "O59": [0.65, 1.48, 8.7], "O60": [6.38, 8.91, 2.95], "O61": [6.81, 2.74, 1.26], "O62": [6.72, 4.13, 6.52], "O63": [10.72, 6.36, 8.62], "O64": [10.03, 9.71, 7.16], "O65": [10.56, 0.64, 4.26], "O66": [5.64, 3.3, 3.6], "O67": [9.53, 0.35, 8.7], "O68": [9.89, 2.26, 10.39], "O69": [5.4, 6.6, 6.79], "O70": [10.24, 3.08, 4.84], "O71": [0.09, 6.69, 0.47], "O72": [3.58, 10.79, 5.05], "O73": [1.74, 4.45, 3.81], "O74": [1.6, 4.39, 1.21], "O75": [4.9, 5.76, 4.36], "O76": [5.02, 7.88, 0.82], "O77": [7.03, 1.01, 10.4], "O78": [5.64, 9.74, 6.32], "O79": [1.34, 9.96, 3.23], "O80": [2.79, 5.89, 6.1], "O81": [7.24, 5.28, 3.19], "O82": [8.04, 2.07, 3.37], "O83": [2.01, 8.98, 0.83], "O84": [2.08, 7.39, 2.83], "O85": [6.52, 1.31, 5.58], "O86": [2.61, 0.57, 11.25], "O87": [5.05, 5.04, 1.69], "Si88": [5.25, 9.12, 1.88], "Si89": [2.3, 8.94, 2.49], "Si90": [6.4, 2.19, -0.22], "Si91": [9.36, 9.18, 5.72], "Si92": [6.87, 2.55, 6.57], "Si93": [10.62, 1.06, 9.67], "Si94": [9.17, 10.24, 8.44], "Si95": [9.89, 6.4, 1.29], "Si96": [4.51, 7.33, 10.47], "Si97": [6.55, 2.16, 2.81], "Si98": [4.23, 6.52, 5.65], "Si99": [8.6, 9.17, 11.15], "Si100": [6.29, 10.92, 10.55], "Si101": [1.6, 2.76, 8.42], "Si102": [4.32, 3.04, 7.59], "Si103": [1.86, 10.67, 11.04], "Si104": [9.43, 5.71, 7.9], "Si105": [5.65, 4.9, 3.18], "Si106": [0.22, 1.94, 4.24], "Si107": [1.76, 3.46, 2.53], "Si108": [4.1, 9.54, 5.87], "Si109": [2.84, 9.08, 8.69], "Ti110": [8.48, 2.64, 9.01]}}, "gap_in_hse06_ev": 5.88, "gap_in_r2scan_ev": 4.85, "levels": [{"charges": "+2/+1", "above_valence_edge_in_hse06_ev": 2.55, "below_conduction_edge_in_hse06_ev": 3.32, "above_valence_edge_in_r2scan_ev": 2.13}, {"charges": "+1/0", "above_valence_edge_in_hse06_ev": 4.1, "below_conduction_edge_in_hse06_ev": 1.78, "above_valence_edge_in_r2scan_ev": 3.41}, {"charges": "0/−1", "above_valence_edge_in_hse06_ev": 5.25, "below_conduction_edge_in_hse06_ev": 0.63, "above_valence_edge_in_r2scan_ev": 4.37}], "vertical_levels": [{"from_charge": "+2", "to_charge": "+1", "above_valence_edge_in_hse06_ev": 4.09, "below_conduction_edge_in_hse06_ev": 1.79}, {"from_charge": "+1", "to_charge": "+2", "above_valence_edge_in_hse06_ev": 0.98, "below_conduction_edge_in_hse06_ev": 4.9}, {"from_charge": "+1", "to_charge": "0", "above_valence_edge_in_hse06_ev": 5.86, "below_conduction_edge_in_hse06_ev": 0.02}, {"from_charge": "0", "to_charge": "+1", "above_valence_edge_in_hse06_ev": 2.4, "below_conduction_edge_in_hse06_ev": 3.48}, {"from_charge": "−1", "to_charge": "0", "above_valence_edge_in_hse06_ev": 3.12, "below_conduction_edge_in_hse06_ev": 2.75}], "u_by_charge_in_hse06_ev": {"+1": 1.54, "0": 1.15}, "states_in_hse06": [{"charge": "+2", "unpaired_electrons": 0, "lowest_of_the_charges_tried_at_fermi_levels": "below 2.55 eV", "formation_energy_in_r2scan_ev": -3.89, "correction_included_in_hse06_ev": 1.06, "bonds_of_the_added_Ti": "O at 1.80, O at 1.81, O at 1.82, O at 1.89, O at 2.57, O at 2.59 Å", "unpaired_electrons_tried_in_either_method": [0], "starts": {"HSE06": 1, "r²SCAN": 7}, "largest_force_ev_per_angstrom": 0.026, "relaxed_positions_of_atoms_that_moved_over_0.15_angstrom": {"Ca4": [6.99, 5.83, 0.88], "Ca9": [10.9, 4.56, 10.6], "Mg12": [8.62, 1.02, 4.66], "O36": [9.23, 10.12, 1.08], "O37": [8.32, 2.25, 7.41], "O45": [8.74, 7.5, 0.79], "O48": [7.06, 3.19, -1.24], "O53": [0.27, 2.63, 2.74], "O58": [9.46, 4.16, 8.62], "O61": [6.67, 2.79, 1.22], "O65": [10.55, 0.58, 4.09], "O70": [10.04, 2.88, 4.91], "O82": [8.0, 2.07, 3.2], "O85": [6.83, 1.33, 5.63], "Ti110": [8.52, 2.7, 9.15]}}, {"charge": "+1", "unpaired_electrons": 1, "carriers": "on or beside the defect", "lowest_of_the_charges_tried_at_fermi_levels": "above 2.55 eV and below 4.10 eV", "formation_energy_in_r2scan_ev": -1.76, "correction_included_in_hse06_ev": 0.31, "bonds_of_the_added_Ti": "O at 1.90, O at 1.96, O at 2.00, O at 2.02, O at 2.37, O at 2.48 Å", "atoms_with_most_spin": [{"atom": "Ti110", "spin": 0.91}], "unpaired_electrons_tried_in_either_method": [1], "starts": {"HSE06": 1, "r²SCAN": 8}, "largest_force_ev_per_angstrom": 0.048, "relaxed_positions_of_atoms_that_moved_over_0.15_angstrom": {"Ca4": [7.05, 5.59, 0.76], "Mg12": [8.62, 1.05, 4.78], "O70": [10.14, 2.96, 4.85]}}, {"charge": "0", "unpaired_electrons": 2, "carriers": "on or beside the defect", "lowest_of_the_charges_tried_at_fermi_levels": "above 4.10 eV and below 5.25 eV", "formation_energy_in_r2scan_ev": 1.65, "bonds_of_the_added_Ti": "O at 2.13, O at 2.15, O at 2.19, O at 2.25, O at 2.33, O at 2.33 Å", "atoms_with_most_spin": [{"atom": "Ti110", "spin": 1.73}], "other_minima": [{"uncorrected_energy_over_this_in_hse06_ev": 0.79, "unpaired_electrons": 0}], "unpaired_electrons_tried_in_either_method": [0, 2], "starts": {"HSE06": 2, "r²SCAN": 15}, "largest_force_ev_per_angstrom": 0.01, "relaxed_positions_of_atoms_that_moved_over_0.15_angstrom": {"O37": [8.42, 2.15, 6.76], "Ti110": [8.33, 2.36, 8.99]}}, {"charge": "−1", "unpaired_electrons": 1, "carriers": "on or beside the defect", "lowest_of_the_charges_tried_at_fermi_levels": "above 5.25 eV", "formation_energy_in_r2scan_ev": 6.02, "correction_included_in_hse06_ev": 0.1, "bonds_of_the_added_Ti": "O at 1.81, O at 1.97, O at 2.17, O at 2.25, Si at 2.42 Å", "atoms_with_most_spin": [{"atom": "Ti110", "spin": 0.85}], "other_minima": [{"uncorrected_energy_over_this_in_hse06_ev": 0.28, "unpaired_electrons": 3}], "unpaired_electrons_tried_in_either_method": [1, 3], "starts": {"HSE06": 3, "r²SCAN": 14}, "largest_force_ev_per_angstrom": 0.042, "relaxed_positions_of_atoms_that_moved_over_0.15_angstrom": {"Ca10": [1.39, 10.77, 5.4], "Ca11": [7.35, 5.91, 5.56], "Mg14": [10.25, 3.68, 6.43], "Mg15": [3.88, 0.97, 9.5], "Mg18": [2.15, 3.88, 5.45], "Mg20": [6.12, 5.09, 8.41], "O22": [0.42, 11.19, 11.08], "O27": [3.85, 3.24, 6.0], "O31": [2.93, 2.07, 8.17], "O32": [5.32, 2.01, 7.84], "O33": [2.38, 10.41, 9.45], "O36": [9.41, 9.85, 1.23], "O37": [9.38, 1.95, 6.7], "O39": [7.66, 10.1, 8.08], "O48": [6.9, 3.51, -1.09], "O50": [4.16, 4.39, 8.47], "O52": [7.23, 9.6, 10.66], "O53": [0.49, 2.45, 2.51], "O62": [6.57, 4.02, 6.7], "O65": [10.54, 0.77, 4.19], "O67": [9.53, 0.17, 8.84], "O70": [10.55, 3.42, 4.59], "O73": [1.87, 4.45, 3.66], "O82": [8.03, 2.12, 3.52], "O85": [6.69, 1.29, 5.9], "O86": [2.8, 0.57, 11.12], "Si92": [6.82, 2.46, 7.07], "Si94": [9.17, 10.07, 8.49], "Si102": [4.14, 3.09, 7.54], "Si106": [0.26, 2.02, 4.1], "Ti110": [8.83, 2.26, 8.39]}}], "notes_on_the_results": {"warnings": ["HSE06 often shares a hole between two O in silica, as at five of our six sites of Al there, where spin resonance finds it on one."]}}